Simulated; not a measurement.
{"formula": "FePt2Sn4", "space_group": "R-3m", "property": "magnetocrystalline anisotropy and orbital moments", "method": {"name": "r²SCAN with spin–orbit coupling, in the projected form, by second variation, summed by tetrahedra", "program": "dft", "known_error": "On 20 ferromagnetic metals in our tests, given their measured structures and orders, it had the measured easy direction for 16 and the anisotropy constant within a factor of two for 10, but another order can reverse its sign. r²SCAN has no unique form for spins that can tilt. On 60 random magnets with small cells, in the DFT code but with smearing, older PAW data and coarser k-meshes, the spin–orbit part in its multicollinear form, which we trust less, differed from the projected form's by a median of 21%, and had the other sign for 6. In the projected form, second variation came within 10% of self-consistent runs for 56 of the 58 of those that had both."}, "notes": ["With so heavy an element, second variation can be a third off a self-consistent result.", "The anisotropy is for 0 K, and includes the dipolar energy. We haven't tested the orbital moments against measurements.", "The remaining notes are on the crystal's structure and ground state.", "r²SCAN puts the magnetic metals Cr, Fe and Co too low in energy beside many of their compounds, so one that has been made can seem unstable, most of all where that element is among its competing phases.", "r²SCAN can give a metal moments that are too large, or that the real one lacks, and can choose the wrong order."], "caution": "The crystal's structure or ground state is in some doubt; see the notes after the results.", "values": {"anisotropy_constant_MJ_per_m3": 0.46, "anisotropy_energy_meV_per_magnetic_atom": 0.42, "easy_axis": "[0.50 1 −0.02]", "hard_axis": "[0.50 1 0.88]", "direction_is_clear_of_the_k_point_error": true, "orbital_moments_μB": {"spins along [0.50 1 −0.02]": {"Fe": 0.071, "Pt": 0.008}, "spins along a": {"Fe": 0.07, "Pt": 0.008}}}, "structure": {"cell": {"a": 4.325, "c": 27.168}, "sites": [["Fe", "3a", 0, 0, 0], ["Pt", "6c", 0, 0, 0.0949], ["Sn", "6c", 0, 0, 0.2011], ["Sn", "6c", 0, 0, 0.3791]], "relaxed_in": "r²SCAN", "starting_structure": "a calculated one from the Alexandria database"}, "ground_state": {"method": "r²SCAN", "program": "dft", "energy_above_hull_meV_per_atom": 51, "magnetic_order": "antiferromagnetic"}, "notes_on_the_results": {"notes": ["In the calculated order, spins are opposed in 2/3 of the Fe–Fe pairs at 4.33 Å. The real crystal's pattern can be another.", "Spin–orbit coupling is added to the collinear state by second variation. In r²SCAN the spin moments within atomic spheres are Fe ±2.86 μB.", "The easiest direction is [0.50 1 −0.02]. Spins along a cost 0.42 meV per magnetic atom more, and along [0.50 1 0.88], the hardest, 0.55. The barrier between the first two is K = 0.46 MJ/m³, to within about 0.03 from the k-points and how they are summed. The order has less symmetry than the crystal, and this is for the domain whose spins are reversed by the shortest step along [110] and kept by that along a.", "In meV per magnetic atom, the energy along a less that along [0.50 1 −0.02] is made of +0.44 from spin–orbit coupling in second variation with smearing, +0.01 from removing the smearing and −0.03 from the dipolar fields between the atoms (without a sample's shape). Half the change in each element's spin–orbit energy is Fe −0.02, Pt +0.62, Sn −0.15. That splits what two elements cause together equally between them, and would add up to the first part if second order were exact.", "Orbital moments are means over a site's atoms, projected on orthogonalised (Löwdin) atomic orbitals, in second variation, and positive where parallel to the atom's spin.", "The dipolar part is summed over the spin density of the run without spin–orbit coupling. It leaves out each atom's field on itself, taking an atom to be all the points that lie nearest to it.", "In its projected form, r²SCAN sees the spin density only along the direction that is being tested, so a tilt of the spins away from that direction has no exchange field.", "The finest k-mesh has 4,050 points. The directions' energies are summed on it by tetrahedra, which have no smearing but converge more slowly with the k-mesh. The density, the spin and orbital moments and the elements' shares have a Gaussian smearing of 0.1 eV. The PAW data and the cutoff, of 627 eV, are the defaults of the DFT code.", "The remaining notes are on the crystal's structure and ground state.", "In its magnetic order, a distortion strains the crystal by up to 0.3% and shifts atoms by up to 0.01 Å, which is averaged out in the structure that is given."]}, "run_times": {"this_property": ["r²SCAN single point (14 atoms, 150 k-points, spin-polarised): 42 s on 8 vCPUs (Intel Xeon).", "NumPy and SciPy, dipolar sum over the spin density: 6 s on 8 vCPUs (Intel Xeon).", "r²SCAN single point with force-theorem magnetic anisotropy, continued from the converged state, 2 runs (14 atoms, 150 k-points, spin-polarised): 7.8 min (1,200-point k-mesh for the non-self-consistent bands) and 17 min (4,050-point k-mesh for the non-self-consistent bands) on 8 vCPUs (Intel Xeon).", "Together these used 3.5 vCPU-hours."]}}